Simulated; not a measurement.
{"material": "Cu(111) on ScB₂(10−11) (aluminium diboride structure)", "family": "metal films on borides", "design": {"metal": "Cu(111)", "substrate": "ScB2(10-11)"}, "interface": "Cu(111) on ScB₂(10−11) (aluminium diboride structure)", "metal_structure": "fcc", "model": "A clean film on a clean face, at 0 K. It is strained to a common cell with at least six of its atoms to a layer, and never to a smaller one or a multiple of that, even where the two lattices match, so it usually meets the face at many different sites. The work of adhesion is the work to part them, or twice the metal's surface energy if that is less. The contact angle follows from it by the Young–Dupré equation.", "method": "r²SCAN+rVV10 with PAW at 450 eV, in the DFT code. The learned potential PET-MAD searched for the face's reconstruction and the film's placing, and DFT relaxed the lowest that it found, with the ceramic's lower half held and the film's outer layers rigid. There is no dipole correction. Each material's crystal and surface energy, and an insulator's band edges, were calculated once beforehand, and aren't among this design's timed runs.", "check_against_measurements": {"summary": "The work of adhesion was compared with published wetting, mostly read at second hand (Samsonov 1973, Passerone 2006 and 2007, and others). Nearly all is of liquid drops, whose works were divided by 0.78, the median ratio of the liquids' measured tensions to the calculated surface energies. On 18 pairs, changes were 1.21 J/m² off, against 1.36 for predicting none. All 18 were calculated to wet fully, though 13 were measured at over 90°, perhaps on oxidised faces. Each value is then twice the metal's surface energy, whatever the substrate. With one disputed pair, Cu on TiB₂, the method is no better than predicting no change. The height is unchecked. Those pairs are all on TiB₂, ZrB₂ and HfB₂, so the other borides are unchecked, as are films of Sb, Bi and compounds.", "properties": {"work of adhesion": {"bar": "missed, with an error in a change of 1.21 J/m² where at most 0.45 was allowed, and 55% of signs right where 80% were needed", "least_change_taken_as_resolved": "1.3 J/m²"}}}, "work_of_adhesion_J_per_m2": 3.08, "work_to_part_J_per_m2": 3.08, "work_to_part_before_sides_relax_J_per_m2": 3.63, "work_to_part_by_PET_MAD_J_per_m2": 2.79, "given_back_as_sides_relax_J_per_m2": {"film": 0.35, "ceramic": 0.2}, "contact_angle_degrees": 49, "metal_surface_energy_J_per_m2": 1.85, "ceramic_surface_energy_mean_of_both_faces_J_per_m2": 2.68, "first_layer_above_highest_ceramic_atom_angstrom": 1.87, "first_layer_to_nearest_ceramic_atom": {"Cu–B": {"least_angstrom": 2.12, "mean_angstrom": 2.42, "film_atoms": 13, "film_atoms_near_the_least": 9, "near_means_within_angstrom": 0.35}, "Cu–Sc": {"least_angstrom": 2.55, "mean_angstrom": 2.73, "film_atoms": 13, "film_atoms_near_the_least": 11, "near_means_within_angstrom": 0.35}}, "in_the_top_angstrom_of_a_cell_of_the_bare_face": "2 B and 1 Sc", "area_angstrom2": 69.8, "film_principal_strains": [-0.0017, -0.0205], "angle_as_laid_between_film_shortest_in_plane_bond_and_face_shortest_repeat_degrees": 15.8, "k_mesh": [3, 3, 1], "crystals": ["ScB₂ is indexed in P6/mmm, with a = 3.139 Å, c = 3.518 Å, as DFT relaxed it. It started from the Crystallography Open Database's entry 1510831, which PET-MAD relaxed first."], "structure_relaxed_by_PET_MAD": {"cell_angstrom": [[-8.385, -2.96, 0.0], [6.805, -5.921, 0.0], [0.0, 0.0, 26.106]], "elements": ["B", "B", "B", "B", "B", "Sc", "Sc", "Sc", "Sc", "Sc", "B", "B", "B", "B", "B", "B", "B", "B", "B", "B", "Sc", "Sc", "Sc", "Sc", "Sc", "B", "B", "B", "B", "B", "B", "B", "B", "B", "B", "Sc", "Sc", "Sc", "Sc", "Sc", "B", "B", "B", "B", "B", "B", "B", "B", "B", "B", "Sc", "Sc", "Sc", "Sc", "Sc", "B", "B", "B", "B", "B", "Cu", "Cu", "Cu", "Cu", "Cu", "Cu", "Cu", "Cu", "Cu", "Cu", "Cu", "Cu", "Cu", "Cu", "Cu", "Cu", "Cu", "Cu", "Cu", "Cu", "Cu", "Cu", "Cu", "Cu", "Cu", "Cu", "Cu", "Cu", "Cu", "Cu", "Cu", "Cu", "Cu", "Cu", "Cu", "Cu", "Cu", "Cu", "Cu", "Cu", "Cu", "Cu", "Cu", "Cu", "Cu", "Cu", "Cu", "Cu", "Cu", "Cu", "Cu", "Cu"], "positions_angstrom": [[-1.901, -5.664, 5.5], [1.769, -2.703, 5.5], [-2.946, -2.703, 5.5], [-0.856, -8.624, 5.5], [2.814, -5.664, 5.5], [0.509, -4.813, 5.573], [-4.206, -4.813, 5.573], [-0.536, -1.853, 5.573], [1.554, -7.773, 5.573], [5.224, -4.813, 5.573], [-1.879, -3.991, 5.987], [-6.594, -3.991, 5.987], [3.881, -6.952, 5.987], [-0.834, -6.952, 5.987], [2.836, -3.991, 5.987], [-0.763, -3.598, 7.416], [-5.478, -3.598, 7.416], [4.997, -6.558, 7.416], [0.282, -6.558, 7.416], [3.952, -3.598, 7.416], [-2.11, -5.739, 7.844], [1.56, -2.778, 7.844], [-3.155, -2.778, 7.844], [-1.065, -8.699, 7.844], [2.605, -5.739, 7.844], [0.244, -4.908, 8.146], [-4.471, -4.908, 8.146], [-0.801, -1.948, 8.146], [-5.516, -1.948, 8.146], [4.959, -4.908, 8.146], [1.273, -4.545, 9.595], [-3.442, -4.541, 9.602], [0.227, -1.58, 9.607], [-4.488, -1.585, 9.603], [-2.396, -7.508, 9.598], [-1.085, -3.706, 9.946], [-5.805, -3.708, 9.96], [-2.137, -0.754, 9.969], [-0.043, -6.678, 9.96], [3.632, -3.713, 9.945], [-2.416, -5.849, 10.309], [1.254, -2.888, 10.317], [-3.464, -2.888, 10.327], [-1.376, -8.808, 10.329], [2.294, -5.847, 10.315], [-1.349, -5.466, 11.71], [2.332, -2.505, 11.723], [-2.401, -2.509, 11.771], [-0.326, -8.436, 11.784], [3.347, -5.474, 11.753], [1.006, -4.639, 12.092], [-3.697, -4.64, 12.109], [-0.045, -1.674, 12.115], [2.026, -7.589, 12.101], [-2.676, -7.6, 12.094], [-1.367, -3.829, 12.359], [-6.104, -3.841, 12.407], [4.347, -6.787, 12.454], [-0.339, -6.768, 12.441], [3.373, -3.818, 12.374], [-5.758, -5.561, 13.948], [-7.773, -6.908, 14.55], [-5.42, -8.157, 14.024], [-3.149, -9.225, 14.352], [-7.774, -4.411, 14.618], [-9.801, -8.359, 13.909], [-7.523, -9.403, 14.358], [-5.204, -10.578, 14.467], [-9.89, -5.828, 14.244], [-3.545, -6.63, 14.419], [-9.476, -10.845, 14.263], [-14.055, -6.065, 14.358], [-11.926, -7.158, 14.639], [-6.266, -4.355, 16.492], [-8.376, -5.695, 16.558], [-6.128, -6.84, 16.335], [-3.953, -7.999, 16.439], [-1.732, -9.064, 16.498], [-10.385, -7.083, 16.465], [-8.22, -8.24, 16.504], [-6.003, -9.312, 16.409], [-10.556, -4.573, 16.472], [-12.488, -8.461, 16.55], [-10.27, -9.558, 16.311], [-8.052, -10.724, 16.438], [-12.647, -5.885, 16.536], [-7.082, -3.126, 18.55], [-9.138, -4.493, 18.55], [-6.923, -5.631, 18.55], [-4.707, -6.77, 18.55], [-2.492, -7.908, 18.55], [-11.194, -5.859, 18.55], [-8.979, -6.998, 18.55], [-6.764, -8.136, 18.55], [-4.548, -9.275, 18.55], [-13.251, -7.225, 18.55], [-11.036, -8.364, 18.55], [-8.82, -9.502, 18.55], [-6.605, -10.641, 18.55], [-5.499, -5.555, 20.606], [-7.555, -6.922, 20.606], [-5.34, -8.06, 20.606], [-3.124, -9.199, 20.606], [-7.714, -4.417, 20.606], [-9.612, -8.288, 20.606], [-7.396, -9.427, 20.606], [-5.181, -10.565, 20.606], [-9.77, -5.783, 20.606], [-3.283, -6.694, 20.606], [-9.452, -10.793, 20.606], [-14.042, -6.011, 20.606], [-11.827, -7.149, 20.606]]}, "structure_relaxed_by_DFT": {"cell_angstrom": [[-8.385, -2.96, 0.0], [6.805, -5.921, 0.0], [0.0, 0.0, 26.106]], "elements": ["B", "B", "B", "B", "B", "Sc", "Sc", "Sc", "Sc", "Sc", "B", "B", "B", "B", "B", "B", "B", "B", "B", "B", "Sc", "Sc", "Sc", "Sc", "Sc", "B", "B", "B", "B", "B", "B", "B", "B", "B", "B", "Sc", "Sc", "Sc", "Sc", "Sc", "B", "B", "B", "B", "B", "B", "B", "B", "B", "B", "Sc", "Sc", "Sc", "Sc", "Sc", "B", "B", "B", "B", "B", "Cu", "Cu", "Cu", "Cu", "Cu", "Cu", "Cu", "Cu", "Cu", "Cu", "Cu", "Cu", "Cu", "Cu", "Cu", "Cu", "Cu", "Cu", "Cu", "Cu", "Cu", "Cu", "Cu", "Cu", "Cu", "Cu", "Cu", "Cu", "Cu", "Cu", "Cu", "Cu", "Cu", "Cu", "Cu", "Cu", "Cu", "Cu", "Cu", "Cu", "Cu", "Cu", "Cu", "Cu", "Cu", "Cu", "Cu", "Cu", "Cu", "Cu", "Cu", "Cu"], "positions_angstrom": [[-1.901, -5.664, 5.5], [1.769, -2.703, 5.5], [-2.946, -2.703, 5.5], [-0.856, -8.624, 5.5], [2.814, -5.664, 5.5], [0.509, -4.813, 5.573], [-4.206, -4.813, 5.573], [-0.536, -1.853, 5.573], [1.554, -7.773, 5.573], [5.224, -4.813, 5.573], [-1.879, -3.991, 5.987], [-6.594, -3.991, 5.987], [3.881, -6.952, 5.987], [-0.834, -6.952, 5.987], [2.836, -3.991, 5.987], [-0.763, -3.598, 7.416], [-5.478, -3.598, 7.416], [4.997, -6.558, 7.416], [0.282, -6.558, 7.416], [3.952, -3.598, 7.416], [-2.11, -5.739, 7.844], [1.56, -2.778, 7.844], [-3.155, -2.778, 7.844], [-1.065, -8.699, 7.844], [2.605, -5.739, 7.844], [0.244, -4.908, 8.146], [-4.471, -4.908, 8.146], [-0.801, -1.948, 8.146], [-5.516, -1.948, 8.146], [4.959, -4.908, 8.146], [1.279, -4.543, 9.58], [-3.436, -4.541, 9.586], [0.231, -1.58, 9.594], [-4.488, -1.582, 9.591], [-2.394, -7.504, 9.583], [-1.073, -3.703, 9.918], [-5.792, -3.704, 9.928], [-2.127, -0.751, 9.938], [-0.035, -6.675, 9.937], [3.641, -3.709, 9.923], [-2.405, -5.841, 10.297], [1.263, -2.883, 10.307], [-3.456, -2.883, 10.312], [-1.37, -8.803, 10.31], [2.304, -5.84, 10.3], [-1.318, -5.455, 11.68], [2.369, -2.494, 11.685], [-2.367, -2.498, 11.722], [-0.305, -8.427, 11.754], [3.372, -5.464, 11.718], [1.024, -4.632, 12.072], [-3.684, -4.632, 12.097], [-0.028, -1.673, 12.107], [2.044, -7.589, 12.083], [-2.662, -7.593, 12.068], [-1.334, -3.82, 12.303], [-6.068, -3.826, 12.343], [4.378, -6.769, 12.4], [-0.311, -6.747, 12.396], [3.406, -3.803, 12.335], [-5.798, -5.573, 13.912], [-7.805, -6.891, 14.502], [-5.423, -8.152, 13.989], [-3.136, -9.215, 14.301], [-7.784, -4.399, 14.59], [-9.819, -8.361, 13.893], [-7.523, -9.388, 14.301], [-5.199, -10.557, 14.429], [-9.907, -5.831, 14.194], [-3.578, -6.608, 14.345], [-9.45, -10.85, 14.192], [-14.036, -6.078, 14.31], [-11.936, -7.149, 14.607], [-6.254, -4.372, 16.422], [-8.372, -5.704, 16.507], [-6.123, -6.855, 16.249], [-3.952, -8.009, 16.367], [-1.73, -9.069, 16.444], [-10.372, -7.099, 16.39], [-8.219, -8.253, 16.44], [-6.003, -9.322, 16.358], [-10.547, -4.587, 16.407], [-12.484, -8.474, 16.493], [-10.268, -9.572, 16.225], [-8.049, -10.738, 16.371], [-12.641, -5.894, 16.484], [-7.079, -3.136, 18.475], [-9.135, -4.502, 18.475], [-6.92, -5.64, 18.475], [-4.704, -6.779, 18.475], [-2.489, -7.918, 18.475], [-11.192, -5.868, 18.475], [-8.976, -7.007, 18.475], [-6.761, -8.145, 18.475], [-4.546, -9.284, 18.475], [-13.248, -7.234, 18.475], [-11.033, -8.373, 18.475], [-8.817, -9.512, 18.475], [-6.602, -10.65, 18.475], [-5.496, -5.564, 20.531], [-7.552, -6.931, 20.531], [-5.337, -8.069, 20.531], [-3.122, -9.208, 20.531], [-7.711, -4.426, 20.531], [-9.609, -8.297, 20.531], [-7.393, -9.436, 20.531], [-5.178, -10.574, 20.531], [-9.768, -5.792, 20.531], [-3.281, -6.703, 20.531], [-9.45, -10.802, 20.531], [-14.04, -6.02, 20.531], [-11.824, -7.158, 20.531]]}, "run_times": ["search of a film's placings with PET-MAD (112 atoms): 62 s on 16 vCPUs (AMD EPYC).", "r²SCAN+rVV10 relaxation of a slab, 5 runs (52 to 112 atoms): 48 to 452 s each on 16 vCPUs (Intel Xeon)."]}